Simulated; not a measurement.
{"formula": "La3Rh4Si2", "space_group": "C2/m", "property": "optical response and colour of a metal", "method": {"name": "r²SCAN", "program": "dft", "known_error": "In our tests on 21 metals, its reflectance near 633 nm missed the measured one by 4 percentage points in the median, but by 19 to 28 in copper, TiN and AuAl₂, and in an earlier test by 38 in VN."}, "notes": ["The spectrum is that of independent particles, without local fields or spin–orbit coupling. The free electrons' damping isn't calculated, but taken as 0.1 eV. The transitions between bands are smeared by 0.1 eV, and their lifetimes, which would smooth peaks and dips, are left out.", "A reflectance is a flat surface's at normal incidence, and the colour is that of its mirror reflection in daylight. They and ε are means over polarisations. The film is free-standing and has that mean ε, and the sunlight is AM1.5G. The sphere is far smaller than the wavelength, and a value for a range is a mean over photon energy.", "r²SCAN misplaces the f levels of La, so the transitions from or to them are unreliable.", "The lowest plasmon is taken as the first energy at which ε₁ rises through zero with an ε₂ under 2, or under 5 if that zero is sharp. The strongest peak of energy loss can lie far higher. Over 8 eV ε₁ often grazes zero, so the plasmon can be many eV wide, and another zero could have counted. Its energy hasn't been tested against measurement."], "values": {"unscreened_plasma_energy_of_free_electrons_eV": 2.94, "least_unscreened_plasma_energy_over_polarisations_eV": 1.96, "polarisation_of_plasmon_and_onset": "in the direction in which the crystal conducts best", "lowest_plasmon_eV": 13.51, "interband_onset_eV": null, "reflectance_percent": {"450 nm": 51, "550 nm": 54, "633 nm": 54, "650 nm": 54}, "permittivity_at_633_nm": {"ε1": 1.5, "ε2": 21}, "interband_ε2": {"0.5 eV": 45, "0.75 eV": 35, "1 eV": 28, "1.25 eV": 26, "1.5 eV": 29, "2 eV": 21, "3 eV": 14, "5 eV": 7.0}, "colour_CIELAB": {"L*": 78, "a*": 0, "b*": 2, "C*": 2}, "sunlight_absorbed_by_an_opaque_piece_percent": 45, "daylight_through_a_10_nm_film_percent": 23, "width_of_hyperbolic_range_eV": 0.0, "absorption_of_a_small_sphere_in_water_um2_per_um3": {"400 to 700 nm": 14, "700 to 1350 nm": 4.6}, "mean_interband_ε2_from_800_to_2500_nm": 31}, "structure": {"cell": {"a": 11.221, "b": 4.168, "c": 8.778, "beta": 111.87}, "sites": [["La", "2a", 0, 0, 0], ["La", "4i", 0.3704, 0, 0.3064], ["Rh", "4i", 0.1549, 0, 0.4338], ["Rh", "4i", 0.2853, 0, 0.9251], ["Si", "4i", 0.3449, 0, 0.6907]], "relaxed_in": "r²SCAN", "starting_structure": "a calculated one from the Alexandria database"}, "ground_state": {"method": "r²SCAN", "program": "dft", "energy_above_hull_meV_per_atom": 68, "magnetic_order": "none"}, "notes_on_the_results": {"notes": ["The free electrons' plasma energy is 2.94 eV (3.4 along b, 3.3 at 5° from c and 2.0 nearly perpendicular to the bc plane). The plasmon is given for light polarised in the direction in which the crystal conducts best. That polarisation's ε₁ first rises through zero at 0.99 eV, but with an ε₂ of 33 that is too damped to count as a plasmon. The lowest zero that is sharp, or has little loss, is the plasmon at 13.51 eV.", "For light polarised in the direction in which the crystal conducts best, the ε₂ of the transitions between bands is already over 1 at 0.3 eV, the lowest energy that is looked at, so no onset is given. A clear window, in which it stays under 1 just above the plasmon, is looked for only where the plasmon lies under 5 eV.", "At 633 nm, by axis, ε is −6.3 + 26i along b, 0.20 + 21i at 13° from c and 10 + 16i at 35° from a. Depending on the polarisation, the reflectance runs from 45 to 63%, a contrast of 18 points.", "The absorption of a small sphere of it in water has no strong, clear peak between 0.5 and 5 eV, but rises to 71 μm² per μm³ by 5 eV. The sphere's plasmon needs ε₁ near −3.5 and a small ε₂.", "From 1.55 eV to 3.32 eV, ε₁ is negative for one polarisation and positive for another, and that is the widest of several such stretches. But to count as hyperbolic it has to be larger in size than ε₂ in both, and no such range is 0.05 eV wide. Within that stretch it comes nearest at 2.20 eV, where ε is −7.0 + 18i along b and 11 + 19i at 34° from a."]}, "run_times": {"this_property": ["r²SCAN single point with independent-particle optics (9 atoms, 375 k-points, 167 bands, k·p interpolation between the k-points): 68 s on 16 vCPUs (AMD EPYC)."]}}